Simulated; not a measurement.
{"formula": "Cs2Nd2PaSe6", "space_group": "C2/m", "property": "refractive index and optical absorption", "method": {"name": "r²SCAN+rVV10 by independent particles, moved to HSE06's gap, without excitons, local fields, phonons or spin–orbit coupling", "program": "our DFT code", "known_error": "We have no test on magnets or with 4f electrons held in the core, and in our tests on 54 other crystals with direct gaps over 1.2 eV, it missed the refractive index measured below the gap by 3% on average."}, "notes": ["Spin–orbit coupling, which is left out, splits a partly filled f shell, and may change the gap and this spectrum markedly.", "The onsets share the error of HSE06's gap. We have no test on such magnets, and in our tests on four magnetic dioxides of actinides HSE06 missed the measured gap by 0.3 eV on average.", "Coordinates of k are in the reciprocal axes of the conventional cell.", "The remaining notes are on the crystal's structure and ground state.", "Few compounds of Pa have been made, so a missing competing phase is likelier than usual.", "Nd is calculated as trivalent, with its 4f electrons held in the core, so their moment and levels are left out. Its PAW file is pslibrary's, regenerated with an added f projector that was set by agreement with VASP.", "A partly filled 5f shell has several states in r²SCAN, and a calculation can end in one that is up to 0.1 eV per atom above the lowest, with another gap and another ranking of the magnetic orders.", "r²SCAN puts the filled 5f levels of protactinium too high and the empty ones too low, so the real gap may be much wider than r²SCAN's.", "The ground state's values with spin–orbit coupling are our DFT code's without it, plus the changes that VASP finds in r²SCAN, since our DFT code can't add it with our PAW files that hold 4f electrons in the core.", "r²SCAN+rVV10 can choose the wrong magnetic order, or give one to a crystal that really has none."], "caution": "Some of these results are doubtful; see the notes after them.", "values": {"refractive_index_at_long_wavelengths": 2.17, "electronic_permittivity": 4.7, "refractive_index_at_589_nm": 2.4, "refractive_index_at_589_nm_by_polarisation": {"perpendicular to the ab plane": 2.15, "along a": 2.51, "along b": 2.51}, "birefringence_at_long_wavelengths": 0.154, "birefringence_at_589_nm": 0.356, "abbe_number": null, "onset_of_direct_absorption_at_1_per_μm_eV": 2.08, "onset_above_band_gap_eV": 0.06, "onset_of_direct_absorption_at_10_per_μm_eV": 4.24, "direct_absorption_at_589_nm_per_μm": 1.5, "efficiency_of_an_ideal_solar_cell_0.5_μm_thick_by_direct_absorption_percent": 15.6}, "structure": {"cell": {"a": 7.411, "b": 12.801, "c": 8.839, "beta": 106.58}, "sites": [["Cs", "4g", 0, 0.1697, 0], ["Nd", "4h", 0, 0.3336, 0.5], ["Pa", "2c", 0, 0, 0.5], ["Se", "4i", 0.2592, 0, 0.3126], ["Se", "8j", 0.2258, 0.1619, 0.6877]], "relaxed_in": "r²SCAN+rVV10", "starting_structure": "a calculated one from the Alexandria database"}, "ground_state": {"method": "r²SCAN+rVV10", "program": "our DFT code", "energy_above_hull_meV_per_atom": 7, "magnetic_order_without_4f_moments": "ferromagnetic", "kind_of_order_is_decided_in_this_method": false}, "notes_on_the_results": {"notes": ["Every transition is moved up by 1.31 eV, which makes the least direct gap 2.02 eV, as in HSE06. That is also its band gap.", "The transition across r²SCAN+rVV10's least direct gap, at the zone-boundary point k = (0, 1, 0), is weak: its Kane energy 2|p|²/m is 0.03 eV, as a mean over polarisations. The first transition at that point whose mean Kane energy is 1 eV or more lies 2.17 eV higher.", "Some polarisation reaches 1 per μm at 2.05 eV, but from 3.33 to 3.92 eV none does, and only at 3.99 eV do they all. The first polarisation lies at 4° from a and the last at 4° from c, 74° apart. In between, the strongest absorption falls back to 0.14 per μm, at 3.45 eV.", "Up to 9 eV, the mean ε₂, smoothed by 0.1 eV, has peaks of 0.76 at 2.2 eV, 6.6 at 4.6 eV and 8.0 at 7.6 eV.", "Light of 589 nm lies above the direct gap, so the index there is the real part of a complex one, which we haven't tested and which can change fast with the wavelength. The mean index doesn't rise from 656 nm to 486, where it is 2.29 and 2.26, so it has no Abbe number.", "Sunlight (AM1.5G) offers 14.3 mA/cm² above the band gap of 2.02 eV, of which a film 500 nm thick on a mirror, with no reflection at its front, absorbs 9.9. With only the radiative loss of a perfect absorber with that gap, a film's efficiency would be 15.6%. That is as uncertain as the absorption near the edge.", "The shift exceeds the gap that it corrects, so the strength of the absorption near the edge is uncertain. Where that absorption is strong, the index is uncertain too, even at long wavelengths. In a magnet one shift for all transitions is crude, and those within an ion's own shell, which colour many such crystals, are missing. With Pa, spin–orbit coupling could lower the edge by anything from almost nothing to about 1.2 eV, and no value from this spectrum is corrected for that. If p, d or f levels of Pa form a band edge, spin–orbit coupling mixes them, which can brighten a weak or forbidden transition, though not one that parity forbids, and can shrink the spread between polarisations. The 4f electrons of Nd are held in the core, so every transition from or to them is missing, and the real crystal can absorb light below these onsets. r²SCAN+rVV10 misplaces the f levels of Pa, so the transitions from or to them are unreliable.", "A weaker band lies below the main absorption, and the onset at 1 per μm may be either's.", "The remaining notes are on the crystal's structure and ground state.", "The ground state's moments on protactinium are the spins alone, without the orbital moments that spin–orbit coupling brings. The real moments on protactinium, and their order, may be quite different, or they may vanish.", "The magnetic order is undecided, since the lowest states are too close to rank with confidence."]}, "run_times": {"this_property": ["Our DFT code, HSE06 single point with band energies, 2 runs (11 atoms, 3×3×3 k-mesh, bands at 6 k-points, spin-polarised): 9.2 to 9.5 min each on 16 vCPUs (Intel Xeon).", "Our DFT code, PBEsol+U single point, 2 runs (11 atoms, 8 k-points, spin-polarised): 14 s to 3.6 min each on 4 vCPUs (Intel Xeon).", "Our DFT code, PBEsol+U search for the lowest filling of the orbitals (11 atoms, 8 k-points, spin-polarised, light settings): 28 s on 4 vCPUs (Intel Xeon).", "Our DFT code, r²SCAN+rVV10 single point with independent-particle optics, 2 runs (11 atoms, 100 k-points, spin-polarised): 1.8 min (1 k-point for the optics, 42 empty bands) and 14 min (91 empty bands, k·p interpolation between the k-points) on 16 vCPUs (Intel Xeon).", "Together these used 9.4 vCPU-hours."]}}